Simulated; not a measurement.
{"formula": "N2TeSe2", "space_group": "C2/m", "property": "lattice thermal conductivity", "of": {"temperature_K": 300}, "method": {"name": "harmonic phonons by finite displacements in r²SCAN+rVV10", "program": "Our DFT code for the forces and phonopy 4.13 for the interpolation, with our own scripts for the force constants and sums", "known_error": "In our tests of r²SCAN, 11 of 136 crystals with a measured structure had an imaginary mode, and in 7 crystals whose lowest mode was at 20i to 73i cm⁻¹, VASP's lay within 9 cm⁻¹ of it."}, "notes": ["Wavevectors q are in the reciprocal axes of the conventional cell.", "The values leave out spin–orbit coupling.", "The remaining notes are on the crystal's structure and ground state.", "Without spin–orbit coupling, a narrow gap in r²SCAN+rVV10 of a compound of Sb, Te, Hg or Tl can be too wide as well as too narrow.", "With spin–orbit coupling a gap in r²SCAN+rVV10 is usually too narrow, so it needn't be nearer the real one than the gap without."], "caution": "The crystal's structure or ground state is in some doubt; see the notes after the results.", "structure": {"cell": {"a": 6.804, "b": 3.933, "c": 10.705, "beta": 115.6}, "sites": [["N", "4i", 0.4481, 0.5, 0.5273], ["Te", "2a", 0, 0, 0], ["Se", "4i", 0.4502, 0, 0.1717]], "relaxed_in": "r²SCAN+rVV10", "starting_structure": "a calculated one from the Alexandria database"}, "values": {"conductivity_W_per_m_K": null}, "ground_state": {"method": "r²SCAN+rVV10", "program": "our DFT code", "energy_above_hull_meV_per_atom": 33, "magnetic_order": "none"}, "notes_on_the_results": {"notes": ["No conductivity was calculated, since the Boltzmann equation needs every phonon to be real.", "There are imaginary modes at 2 of the 6 wavevectors that were calculated. The lowest calculated mode is 19i cm⁻¹ at q = (1/2, 1/2, 1/2). It has 71% of its kinetic energy on N, 18% on Se and 11% on Te. N moves furthest. So the crystal would probably distort at 0 K, unless zero-point motion prevents it. Heat can make such a structure stable, which harmonic phonons can't show. The interpolation between the waves goes down to 31i cm⁻¹, which may be its own error.", "The remaining notes are on the crystal's structure and ground state.", "The crystal's relaxation moved far from the starting structure."]}, "run_times": {"this_property": ["Our DFT code, r²SCAN+rVV10 single point (5 atoms, 432 k-points): 16 s on 4 vCPUs (AMD EPYC).", "Our DFT code, r²SCAN+rVV10 single point, 48 runs: from 11 s (5 atoms, 432 k-points) to 30 s (10 atoms, 216 k-points) on 16 vCPUs (AMD EPYC), summing to 16 min.", "Our DFT code, r²SCAN DFPT permittivity and Born charges with their ground state (5 atoms, 192 k-points, 400-point k-mesh for the density and further k-points of its own for the field's response): 53 s on 16 vCPUs (AMD EPYC).", "phonopy, phonon spectrum and thermal properties from given force constants (5 atoms): 2 s on 4 vCPUs (AMD EPYC).", "phonopy, phonon density of states from given force constants (5 atoms): 2 s on 4 vCPUs (AMD EPYC).", "Together these used 4.6 vCPU-hours."]}}